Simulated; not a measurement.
{"formula": "LiAgS4O14", "space_group": "P-1", "property": "band gap", "method": {"name": "HSE06, without phonons or spin–orbit coupling, but for the values that name the coupling", "program": "dft", "known_error": "In our one test on a compound with trivalent Cu, Ag or Au, the mixed-valent AgO, HSE06's gap was a few tenths of an eV narrower than the measured one, though it often overstates other metals' gaps between d levels."}, "notes": ["HSE06's band edges were sought on its k-mesh, at points where the ground state's bands lie at or near their edges, and where its own levels pointed to a narrower gap. So a place that symmetry doesn't fix is usually taken from those bands, and is only rough.", "Coordinates of k are in the reciprocal axes of the conventional cell."], "values": {"band_gap_eV": 2.33, "gap_type": "indirect, but nearly direct", "valence_top_at": "near k = (−0.37, 0.39, 0.34)", "conduction_bottom_at": "zone-boundary point k = (0.5, 0, 0)", "least_direct_gap_eV": 2.34, "least_direct_gap_at": "near k = (0.2, 0, 0.33)", "band_gap_with_spin_orbit_eV": 2.33}, "structure": {"cell": {"a": 5.386, "b": 6.636, "c": 8.478, "alpha": 107.56, "beta": 90.28, "gamma": 103.1}, "sites": [["Li", "1a", 0, 0, 0], ["Ag", "1g", 0, 0.5, 0.5], ["S", "2i", 0.1478, 0.3247, 0.7668], ["S", "2i", 0.4377, 0.7481, 0.773], ["O", "2i", 0.0568, 0.5829, 0.29], ["O", "2i", 0.0702, 0.2672, 0.9113], ["O", "2i", 0.2385, 0.1783, 0.6336], ["O", "2i", 0.2793, 0.8847, 0.8581], ["O", "2i", 0.2908, 0.1706, 0.2052], ["O", "2i", 0.364, 0.6539, 0.589], ["O", "2i", 0.3884, 0.54, 0.8414]], "relaxed_in": "r²SCAN", "starting_structure": "a guess, made by putting other elements into another crystal's structure, and relaxing or resizing it with learned potentials"}, "ground_state": {"method": "r²SCAN", "program": "dft", "energy_above_hull_meV_per_atom": 10, "band_gap_eV": 1.4, "magnetic_order": "none"}, "notes_on_the_results": {"notes": ["Spin–orbit coupling doesn't change the gap in r²SCAN on this structure, and so is taken not to change HSE06's.", "In hindsight, the test on AgO probably shows no error of HSE06's."]}, "run_times": {"this_property": ["HSE06 single point with band energies (20 atoms, 60 k-points, bands at 9 k-points): 28 s on 16 vCPUs (AMD EPYC).", "r²SCAN+SOC single point with band energies (20 atoms, 40 k-points, with a search for the band edges over many further k-points): 21 s on 16 vCPUs (AMD EPYC).", "Together these used 13 vCPU-minutes.", "Of these, the runs added for a study of the band edges with spin–orbit coupling (methods run: r²SCAN+SOC) used 5.6 vCPU-minutes.", "A calculation may also rest on runs that weren't added for it."]}}